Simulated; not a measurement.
{"formula": "C8H14CdCl2N6O2", "space_group": "P-1", "property": "band gap", "method": {"name": "HSE06, without phonons or spin–orbit coupling, but for the values that name the coupling", "program": "dft", "known_error": "In our tests on crystals of molecules or rare-gas atoms, HSE06's gap was 2 to 4.6 eV narrower than our G₀W₀'s and 3.8 narrower than one measured band gap, though 0.3 above one edge of absorption."}, "notes": ["Coordinates of k are in the reciprocal axes of the conventional cell."], "structure": {"cell": {"a": 7.147, "b": 8.407, "c": 12.171, "alpha": 71.71, "beta": 79.45, "gamma": 73.71}, "sites": [["Cd", "2i", 0.2387, 0.276, 0.2228], ["C", "2i", 0.0406, 0.8131, 0.1656], ["C", "2i", 0.0338, 0.2498, 0.0074], ["C", "2i", 0.2158, 0.3161, 0.52], ["C", "2i", 0.2914, 0.8964, 0.3792], ["C", "2i", 0.2937, 0.1863, 0.8773], ["C", "2i", 0.3553, 0.209, 0.9828], ["C", "2i", 0.4278, 0.0391, 0.6272], ["C", "2i", 0.4337, 0.7318, 0.4364], ["O", "2i", 0.1204, 0.911, 0.3676], ["O", "2i", 0.4767, 0.8097, 0.9971], ["N", "2i", 0.0847, 0.2041, 0.9085], ["N", "2i", 0.1473, 0.7127, 0.9425], ["N", "2i", 0.1915, 0.2518, 0.0548], ["N", "2i", 0.3011, 0.9416, 0.6491], ["N", "2i", 0.387, 0.0264, 0.3407], ["N", "2i", 0.3922, 0.2073, 0.5716], ["H", "2i", 0.0464, 0.7095, 0.2468], ["H", "2i", 0.018, 0.0632, 0.8148], ["H", "2i", 0.1211, 0.2381, 0.5148], ["H", "2i", 0.1359, 0.4044, 0.5715], ["H", "2i", 0.1707, 0.6694, 0.871], ["H", "2i", 0.1889, 0.8083, 0.1226], ["H", "2i", 0.1583, 0.99, 0.6335], ["H", "2i", 0.2659, 0.7153, 0.9762], ["H", "2i", 0.2574, 0.3908, 0.4322], ["H", "2i", 0.3231, 0.2899, 0.8001], ["H", "2i", 0.3462, 0.8136, 0.6893], ["H", "2i", 0.3786, 0.6772, 0.5266], ["H", "2i", 0.3677, 0.0599, 0.8646], ["H", "2i", 0.458, 0.6362, 0.3879], ["Cl", "2i", 0.0974, 0.61, 0.7001], ["Cl", "2i", 0.455, 0.4584, 0.2177]], "relaxed_in": "r²SCAN+rVV10", "starting_structure": "a measured one from the Crystallography Open Database"}, "values": {"band_gap_eV": 5.36, "gap_type": "indirect", "valence_top_at": "zone-boundary point k = (0.5, 0, 0.5)", "conduction_bottom_at": "zone-boundary point k = (0.5, 0.5, 0)", "least_direct_gap_eV": 5.39, "least_direct_gap_at": "zone-boundary point k = (0.5, 0.5, 0)", "band_gap_with_spin_orbit_eV": 5.36}, "ground_state": {"method": "r²SCAN+rVV10", "program": "dft", "energy_above_hull_meV_per_atom": 132, "band_gap_eV": 4.35, "magnetic_order": "none"}, "notes_on_the_results": {"notes": ["Spin–orbit coupling doesn't change the gap in r²SCAN on this structure, and so is taken not to change HSE06's.", "The remaining notes are on the crystal's structure and ground state.", "Its volume ends 7% smaller than in the measured structure from which it began. The calculation leaves out thermal and zero-point expansion."]}, "run_times": {"this_property": ["HSE06 single point with band energies (66 atoms, 12 k-points, bands at 6 k-points): 47 s on 32 vCPUs (Intel Xeon).", "r²SCAN single point, 2 runs (66 atoms): 9 s (18 k-points) and 22 s (72 k-points) on 16 vCPUs (AMD EPYC).", "r²SCAN single point with band energies, 3 runs (66 atoms, 18 k-points): from 14 s (bands at 31 k-points) to 34 s (bands at 95 k-points) on 16 vCPUs (AMD EPYC), summing to 62 s.", "r²SCAN+SOC single point with band energies (66 atoms, 18 k-points, with a search for the band edges over many further k-points): 46 s on 16 vCPUs (Intel Xeon).", "Together these used 62 vCPU-minutes.", "Of these, the runs added for a study of the band edges with spin–orbit coupling (methods run: r²SCAN, r²SCAN+SOC) used 37 vCPU-minutes.", "A calculation may also rest on runs that weren't added for it."]}}